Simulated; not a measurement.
{"step": "MoO2(NH2)Br2* → MoO2Br2* + NH2*", "face": "β-Mo₂N(001)", "about": "Part of a network of reactions for the thermal atomic layer deposition of Mo2N on itself. The slab was cut from the crystal at rev-vdW-DF2's lattice (a = 4.244, c = 7.987 Å), and is 10.3 Å thick, with its lowest 67% of atoms held and Mo and N outermost. In rev-vdW-DF2 it had the lowest surface energy of 12 endings with the film's own formula, of 8 low-index faces that aren't polar, each in its smallest cell. In rev-vdW-DF2's tests of this slab with Cl, CO and an adatom, a finer k-mesh than the energies' moved an energy of adsorption by up to 0.03 eV (1.3%), a wider cell (where the site was the same) by 0.01 eV (0.4%), and more held layers by 0.01 eV (0.6%), where the percentages are of those energies' mean size. In rev-vdW-DF2 3.5% of the bulk crystal's phonon modes are imaginary, down to 125i cm⁻¹, so it may distort, though this slab didn't. By that functional's static energies this ending would take up more N wherever the film is stable, so a lone fragment here binds to a face that would probably be partly covered. Vibrations are taken on a rigid slab, so by the reduced mass the stretch of a bond to one of its N, other than H's, can be a quarter or more too low. The film is taken to be this form of the crystal, though it may grow in another, or be amorphous.", "method": "Plane-wave PAW DFT in our DFT code. rev-vdW-DF2 made the structures and vibrations, from starts that learned potentials proposed, and r²SCAN+rVV10, optB88-vdW and RPBE are single points on those structures. optB88-vdW is close kin to rev-vdW-DF2, so their agreement shows little, and RPBE has no dispersion, so it binds large fragments too weakly. A star marks what is adsorbed. Each fragment is alone in its cell on a clean face, where a film that grows is crowded and rough. Energies are electronic, with no zero-point energy unless they say so. The slab is Mo72N36, with its lowest 72 atoms held, in a cell of 1.08 nm² by 27.5 Å, with a dipole correction. Its k-mesh is 2×2 shifted for structures and 3×3 shifted for energies, which are extrapolated from a Gaussian smearing of 0.2 eV. Each energy had a search for lower electronic states. rev-vdW-DF2's also tested for a magnet, and the other methods have spin only where it found one. Wavenumbers are with the slab held still, so by the reduced mass the stretch of a bond to one of its atoms is too low, by up to about half where that atom is much the lighter. Reactants and products are each at their lowest found, and apart, from runs that aren't among those timed here. For a metal complex that any cycle doses, a whole silane, H2, O2, O3 and N2O, that is only among the forms in which it lands from the gas. Atoms count as bonded within 1.22 times the sum of their covalent radii plus 0.1 Å, and hollows of different stacking aren't told apart.", "search": "The learned potential PET-MAD began 18 scans and 40 guesses with the bonds half made, and refined the lowest, which it also tried at 24 other places. Another learned potential climbed from 32 copies of the lowest tops. DFT tried 1 of the lowest paths, and a lower one may exist. Moves between sites and conformers are taken to be faster than the step. One calculator jumped between all these structures, which is the likely cause of any warning on its trajectory's energy.", "known_errors": ["Against 15 barriers of small molecules on Ru, Rh, Ir and NiAl, derived from measurements (three are those of functionals that match molecular beams, one of them RPBE), the mean absolute error was 0.41 eV (46% of the mean size) in rev-vdW-DF2, 0.50 (55%) in r²SCAN+rVV10, 0.35 (39%) in optB88-vdW and 0.16 (18%) in RPBE. On average rev-vdW-DF2 put the 7 from the gas 0.56 eV (77%) too low, the 5 splittings on the surface 0.29 eV (31%) too low and the 3 recombinations 0.28 eV (22%) too high. In rev-vdW-DF2, 29 differences between them of over 0.2 eV (0.87 on average) were 58% off, and 86% had the right sign. So rev-vdW-DF2 missed our pass mark (0.2 eV and 25%, with differences under 50% off and 85% right in sign). RPBE met it. Trends between faces are barely tested. No measured case had a halogen, a precursor or a large ligand, or was on Mo or a silicide.", "In all 26 whole reactions that were checked against tabulated enthalpies (of metal halides, carbonyls and RuO₄), all four methods put the way from the gaseous precursor to the film too far uphill, by a mean 1.6 to 1.9 eV a molecule (47% to 57% of the mean size). Their spread doesn't show this error, and how it's shared among the steps is unknown.", "A random 162 steps were searched again on PET-MAD alone, about three times as hard and from another seed. In rev-vdW-DF2 its top was over 0.1 eV lower (about 14% of a typical barrier) in 24, and that much higher in 11. Only 10 of the lower ones were converged saddles that lead to the products, and those were at most 0.5 eV lower.", "As a test of the program alone, VASP made r²SCAN+rVV10 single points on the same structures for 1099 steps of smaller fragments without spin. Its barriers differed from our DFT code's by a mean 0.004 eV (0.6% of their mean size), and by at most 0.03."], "outcome": "The top is a saddle that was converged on DFT's forces, with a negative curvature along its mode. DFT relaxations from its two sides gave the structures before and after it. Those could stop at 0.05 eV/Å, so either may be a shelf and no true minimum.", "top_above_the_reactants_eV": {"rev-vdW-DF2": 0.57, "r²SCAN+rVV10": 0.6, "optB88-vdW": 0.56, "RPBE": 0.58, "range": "0.04 eV, 7% of their mean size (0.04 eV without RPBE)"}, "reaction_energy_eV": {"rev-vdW-DF2": -0.68, "r²SCAN+rVV10": -0.66, "optB88-vdW": -0.65, "RPBE": -0.43, "range": "0.25 eV, 41% of their mean size (0.03 eV without RPBE)", "signs": "agree"}, "rates": {"about": "By transition-state theory, at kT/h over the highest in free energy of the top and the two sides, with no tunnelling, diffusion or count of equivalent paths. Where two fragments meet, a constant is per site, and is to be multiplied by both coverages. The adsorbate's atoms vibrate harmonically on a rigid slab, with imaginary modes and those under 50 cm⁻¹ raised to that, which understates the entropy of what is loosely bound.", "°C": [200, 300, 400], "forward": {"rev-vdW-DF2_zero_point_change_to_the_top_eV": -0.03, "rev-vdW-DF2_prefactor_over_the_top_at_300_°C_per_s": "5.4e+12", "log10_rate_constant_per_s": {"rev-vdW-DF2": [7.0, 8.0, 8.7], "r²SCAN+rVV10": [6.7, 7.8, 8.5], "optB88-vdW": [7.0, 8.1, 8.8], "RPBE": [6.9, 7.9, 8.7], "range": [0.3, 0.3, 0.3], "range_without_RPBE": [0.3, 0.3, 0.3]}}, "backward": {"rev-vdW-DF2_zero_point_change_to_the_top_eV": -0.03, "rev-vdW-DF2_prefactor_over_the_top_at_300_°C_per_s": "1.5e+13", "log10_rate_constant_per_s": {"rev-vdW-DF2": [0.1, 2.4, 4.0], "r²SCAN+rVV10": [0.0, 2.4, 4.0], "optB88-vdW": [0.4, 2.7, 4.3], "RPBE": [2.7, 4.5, 5.9], "range": [2.7, 2.1, 1.9], "range_without_RPBE": [0.4, 0.3, 0.3]}}}, "in_rev-vdW-DF2": {"apart": {"MoO2(NH2)Br2*": "Mo to 4 Mo; Br to 1 Mo; N to 1 Mo; O to 1 Mo (×2)", "MoO2Br2*": "Mo to 4 Mo; Br to 1 Mo (×2); O to 1 Mo (×2)", "NH2*": "N to 2 Mo"}, "along_the_path": {"before": {"eV_against_the_top_on_the_structures_mesh": -0.53, "parting_Mo1–N4_Å": 2.17, "bonded": "Mo to 4 Mo; Br to 1 Mo; N to 1 Mo; O to 1 Mo (×2)"}, "top": {"eV_against_the_top_on_the_structures_mesh": 0.0, "parting_Mo1–N4_Å": 2.85, "bonded": "Mo to 4 Mo; Br to 1 Mo; N to 1 Mo; O to 1 Mo (×2)"}, "after": {"eV_against_the_top_on_the_structures_mesh": -0.95, "parting_Mo1–N4_Å": 3.68, "bonded": "Mo to 4 Mo; Br to 3 Mo; N to 2 Mo; O to 1 Mo (×2)"}}, "at_the_top": {"bonds_to_the_slab_Å": {"Mo1–Mo(s)": [2.74, 2.89, 2.96, 3.02], "Br3–Mo(s)": [2.58], "N4–Mo(s)": [2.05], "O7–Mo(s)": [2.04], "O8–Mo(s)": [1.94]}, "own_bonds_Å": {"Mo1–Br2": 2.54, "Mo1–Br3": 2.7, "N4–H5": 1.02, "N4–H6": 1.02, "Mo1–O7": 1.8, "Mo1–O8": 1.9}, "bader_charge_e": -1.68, "bader_charges_e": {"Mo1": 1.55, "Br2": -0.48, "Br3": -0.48, "N4": -1.17, "H5": 0.39, "H6": 0.37, "O7": -0.9, "O8": -0.95}, "work_function_eV": {"clean": 4.15, "with_it": 5.26}, "d_band_centre_of_the_bonded_atoms_when_clean_eV": -0.3, "largest_move_of_a_slab_atom_Å": 0.26, "wavenumbers_cm-1": "168i 42 49 69 100 127 129 151 183 207 239 254 310 423 479 501 545 604 641 688 717 1489 3358 3455", "structure_Å": "Mo1 0.00 0.00 1.83; Br2 0.65 0.35 4.25; Br3 -1.70 2.04 2.33; N4 2.23 1.76 1.63; H5 2.65 0.99 2.16; H6 2.00 2.52 2.28; O7 -1.37 -1.16 1.77; O8 1.46 -1.21 1.78; Mo(s) 1.49 1.58 -0.27; Mo(s) -1.51 -1.30 -0.26; Mo(s) 1.36 -1.33 -0.15; Mo(s) -1.38 1.64 -0.20"}}, "notes": ["Past the top further bonds part, to give MoO2Br* + NH2* + Br*, so the path doesn't end at the equation's products, and any backward rate follows only from detailed balance."], "run_times": ["a search for a fragment's poses with the learned potential PET-MAD (116 atoms): 1,817 s on 16 vCPUs (AMD EPYC).", "a search for a step's saddles with the learned potential PET-MAD (116 atoms): 2,740 s on 16 vCPUs (Intel Xeon).", "rev-vdW-DF2 search for a saddle and its ends in our DFT code, with the learned potential PET-MAD choosing the steps (116 atoms): 1,555 s on 16 vCPUs (Intel Xeon).", "rev-vdW-DF2 relaxation of a slab in our DFT code (108 atoms): 56 s on 16 vCPUs (AMD EPYC).", "rev-vdW-DF2 single point on a slab in our DFT code, with a search for lower electronic states, 3 runs (108 to 116 atoms): 31 to 1,487 s each on 16 vCPUs (AMD EPYC, Intel Xeon).", "r²SCAN+rVV10 single point on a slab in our DFT code, with a search for lower electronic states, 2 runs (108 to 116 atoms): 209 to 227 s each on 16 vCPUs (AMD EPYC).", "optB88-vdW single point on a slab in our DFT code, with a search for lower electronic states, 2 runs (108 to 116 atoms): 76 to 95 s each on 16 vCPUs (AMD EPYC, Intel Xeon).", "RPBE single point on a slab in our DFT code, with a search for lower electronic states, 2 runs (108 to 116 atoms): 122 to 123 s each on 16 vCPUs (Intel Xeon).", "searches for saddles and their ends with a learned potential, and not DFT (116 atoms): 36 s on one shared H100.", "rev-vdW-DF2 force constants of an adsorbate by finite differences in our DFT code, 2 runs (116 atoms): 476 to 753 s each on 16 vCPUs (AMD EPYC, Intel Xeon)."]}